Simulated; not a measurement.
{"formula": "Si5O(PO4)6", "space_group": "R-3", "property": "point defect", "of": {"defect": "B on Si's site", "site": ["Si", "6c", 0, 0, 0.4342]}, "method": {"name": "HSE06 supercell at one k-point, with the atoms held where r²SCAN left them after a search in PBEsol, and corrected for its size", "program": "VASP 6.6.1, with our DFT code for the band gap and the permittivities, and pydefect 0.10.1 for the correction", "known_error": "Only two deep acceptors' levels were checked, which were 0.06 and 0.13 eV deeper than measured; it binds localised holes less deeply than our study in r²SCAN, by up to 2 eV in the widest gaps."}, "notes": ["Only the nearest neighbours are listed, so longer bonds may be left out.", "The remaining notes are on the crystal's structure and ground state.", "The gap in r²SCAN is typically 20 to 30% too narrow, by our tests."], "caution": "Some of these results are doubtful; see the notes after them.", "values": {"host_band_gap_eV": 7.84, "stable_charges": [0, -1], "further_charges_may_be_stable": true, "transition_levels": [{"charges": "0/-1", "above_valence_band_eV": 0.78, "below_conduction_band_eV": 7.06}]}, "structure": {"cell": {"a": 7.868, "c": 24.196}, "sites": [["Si", "3a", 0, 0, 0], ["Si", "6c", 0, 0, 0.1799], ["Si", "6c", 0, 0, 0.4342], ["P", "18f", 0.0191, 0.2856, 0.9075], ["O", "3b", 0, 0, 0.5], ["O", "18f", 0.0206, 0.8188, 0.4101], ["O", "18f", 0.0647, 0.2092, 0.9593], ["O", "18f", 0.0804, 0.8742, 0.7783], ["O", "18f", 0.0828, 0.87, 0.1374]], "relaxed_in": "r²SCAN", "starting_structure": "a calculated one from the Materials Project"}, "ground_state": {"method": "r²SCAN", "program": "our DFT code", "energy_above_hull_meV_per_atom": 0, "magnetic_order": "none"}, "notes_on_the_results": {"notes": ["Charges from +1 to −1 were calculated, in a supercell of 108 atoms whose images lie 9.3 Å apart. There, at one mean-value k-point, away from Γ, VASP relaxed ten defect structures with PBEsol, and then, with r²SCAN, the best at each charge that the defect held. A relaxation stops, often at its first step in the second functional, once it is predicted to gain under 4 meV more in the first or 8 meV in the second, and that gain is counted. One that runs out of steps may have up to 50 meV left. The size correction (after Kumagai and Oba) uses a static permittivity of 5.0 to 5.4 by axis. Of three sites it is on the one that is lowest at a charge of −1, by 3.06 and 3.85 eV in PBEsol. Its other charges were started only there, and on another site its levels may differ.", "VASP then ran HSE06 on two of the defect's structures and on the perfect cell, with the atoms held. Those are the states that were stable in r²SCAN or might become so, and the hybrid hasn't tested any other charge. The valence-band top is the perfect cell's highest level, moved by r²SCAN's step from its k-point to the true top, and the gap of 7.8 eV is HSE06's by our DFT code.", "As the Fermi level rises through the gap, the defect's charge goes from 0 to −1. (0/−1) lies 0.78 eV above the valence-band top and 7.06 eV below the conduction-band bottom. No positive state was found to be stable in the gap (but no starting structure put a second hole into the first one's distortion).", "Counting from the valence-band top, the study from r²SCAN's energies, in the same gap, has (0/−1) at 2.04 eV. That study's energy at a charge of 0 isn't plain r²SCAN's, whose self-interaction tends to spread a carrier. The trapped hole's energy is taken from its orbital, as calculated in the same structure without that carrier.", "At a charge of −1, it has 4 O at 1.42 to 1.48 Å, where Si had 4 O at 1.59 to 1.62 Å. At a charge of 0, with one unpaired electron and 77% of the atoms' spin on one O, it has 3 O at 1.35 to 1.39 Å, where Si had 4 O at 1.59 to 1.62 Å (of which 1 O is now 2.40 Å away), and lies 0.6 Å off the site.", "With self-interaction taken out, the study in r²SCAN traps a hole 2.04 eV from the valence-band top, at a charge of 0. Methods can differ by half an eV or more on such a carrier, even on one structure.", "HSE06 often makes so wide a gap too narrow, by a few tenths of an eV or, in the widest, by over 2 eV, so levels may lie further from one edge or both than is given, and one just inside the true gap may be missed."]}, "run_times": {"this_property": ["Our DFT code, r²SCAN single point (36 atoms, 25 k-points): 10 s on 4 vCPUs (AMD EPYC).", "Our DFT code, HSE06 single point with band energies (36 atoms, 16 k-points, bands at 1 k-point): 66 s on 16 vCPUs (AMD EPYC).", "Our DFT code, r²SCAN single point with band energies (36 atoms, 4×4×4 k-mesh, bands at 4 k-points): 8 s on 16 vCPUs (AMD EPYC).", "Our DFT code, r²SCAN DFPT Γ-point phonons, permittivity and Born charges with their ground state (36 atoms, 25 k-points, further k-points of its own for the field's response): 82 s on 16 vCPUs (AMD EPYC).", "pydefect, finite-size charge corrections, 14 runs: 2 to 3 s each on 4 vCPUs (AMD EPYC), summing to 35 s.", "Its runs, timed or not, include those on the perfect crystal, and the semilocal search for the defect's structures."]}}